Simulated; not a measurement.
{"formula": "SrPdTl2", "space_group": "Cmcm", "property": "orbital make-up of the electronic states", "method": {"name": "r²SCAN, with Löwdin's projections of the states", "program": "our DFT code", "known_error": "In our tests on 61 crystals, our DFT code and VASP agreed within 0.05 eV on a centre and 1 point on a share nine times in ten, but another choice of orbitals often changes a share by 10 to 60% of itself, and typically moves a centre by 0.1 eV, or by 0.3 for an early metal's d and 0.7 for a metal's p."}, "notes": ["Our DFT code projects the states on free atoms' orbitals, made orthogonal by Löwdin's method, and our own script averages over energy, so counts and shares are approximate.", "A shell's centre is the mean energy of the middle 80% of its filled states, over all its element's atoms, and its marks are the means around their 10% and 90% points. Its count includes its share of the bonds, so a formally empty shell has one too.", "Energies are from the Fermi level, and states are counted down to −12 eV, or −17 for Tl 6s and Tl 6p. A shell may have gaps between its marks, so its centre is a mean and needn't be a level. Weight in a distant band can pull a mark far out, and the centre too.", "Densities of states are of both spins, and are converged to about 5%, except beside narrow peaks and in dips. Those at the Fermi level are averaged over about 0.1 eV, so beside a steep edge they take in its tail.", "The rest of the states lies in shells that aren't named, such as most elements' outer s, or in no orbital, as between the atoms. Most metals' empty p shells aren't projected on, so their neighbours' counts and shares take in part of that weight.", "The empty d shell of Sr is projected on for the shares, and not for the counts.", "The d shell of Sr is wide enough to take in part of the neighbours' states, so its weight at the Fermi level can be too high.", "These states are calculated without spin–orbit coupling, which would split Tl 6p."], "values": {"filled_shells": {"Pd 4d": {"electrons_per_atom": 9.4, "centre_eV": -2.86, "lower_mark_eV": -3.7, "upper_mark_eV": -2.0}, "Tl 6s": {"electrons_per_atom": 1.5, "centre_eV": -6.56, "lower_mark_eV": -8.5, "upper_mark_eV": -2.2}, "Tl 6p": {"electrons_per_atom": 2.1, "centre_eV": -2.38, "lower_mark_eV": -6.8, "upper_mark_eV": -0.4}}, "states_at_the_fermi_level_per_eV_per_atom": 0.53, "mean_states_per_eV_per_atom_in_ranges_from_the_fermi_level": {"−1.5 to 0 eV": 0.44, "−0.3 to 0 eV": 0.45, "0 to 0.3 eV": 0.51, "0 to 1.5 eV": 0.43}, "shares_at_the_fermi_level_percent": {"Tl 6p": 57, "Sr 4d": 17, "Pd 4d": 10, "Tl 6s": 8, "the rest": 7}, "states_at_the_fermi_level_per_eV_per_atom_of_its_element": {"Sr 4d": 0.37, "Pd 4d": 0.21, "Tl 6s": 0.087, "Tl 6p": 0.61}}, "structure": {"cell": {"a": 4.482, "b": 11.188, "c": 8.244}, "sites": [["Sr", "4c", 0, 0.0643, 0.25], ["Pd", "4c", 0, 0.7814, 0.25], ["Tl", "8f", 0, 0.3528, 0.0513]], "relaxed_in": "r²SCAN", "starting_structure": "a measured one from the Crystallography Open Database"}, "ground_state": {"method": "r²SCAN", "program": "our DFT code", "energy_above_hull_meV_per_atom": 0, "magnetic_order": "none"}, "notes_on_the_results": {"notes": ["Within 1.5 eV of the Fermi level the density of states, per eV and atom and averaged over about 0.1 eV, is highest (0.58) at −0.90 eV. Within 1.5 eV of the Fermi level it is lowest (0.29) at −1.20 eV."]}, "run_times": {"this_property": ["Our DFT code, r²SCAN single point with density of states, 2 runs (8 atoms, 405 k-points, 2,048-point k-mesh for the density of states): 22 to 26 s each on 16 vCPUs (AMD EPYC).", "Of these, the runs added for the analysis of the shells (methods run: r²SCAN) used 6.9 vCPU-minutes.", "Of these, the runs added for the analysis of the Fermi level (methods run: r²SCAN) used 5.9 vCPU-minutes.", "A calculation may also rest on runs that weren't added for it."]}}